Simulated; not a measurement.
{"formula": "YPdBi", "space_group": "F-43m", "property": "point defect", "of": {"defect": "Sb on Bi's site"}, "method": {"name": "HSE06 supercell at one k-point, with the atoms held where r²SCAN left them after a search in PBEsol, and corrected for its size", "program": "VASP 6.6.1, with our DFT code for the band gap and the permittivities, and pydefect 0.10.1 for the correction", "known_error": "This sort of defect wasn't checked systematically, but donors' levels deeper than 0.1 eV were 0.3 eV from measured ones on average, and anion vacancies' 0.5 eV."}, "notes": ["Charges from +2 to −2 were calculated, in a supercell of 48 atoms whose images lie 11.6 Å apart. There, at one mean-value k-point, away from Γ, VASP relaxed 13 defect structures with PBEsol, and then, with r²SCAN, the best at each charge that the defect held. A relaxation stops, often at its first step in the second functional, once it is predicted to gain under 4 meV more in the first or 8 meV in the second, and that gain is counted. One that runs out of steps may have up to 50 meV left. The size correction (after Kumagai and Oba) uses a static permittivity of 19.9, from our DFT code's perturbation theory with r²SCAN. That functional gives this crystal a direct gap of only 0.18 eV, so the permittivity is a rough one, from a coarse k-mesh that avoids the points of high symmetry.", "An electron that might trap itself beside it wasn't sought. Only the nearest neighbours are listed, so longer bonds may be left out.", "The remaining notes are on the crystal's structure and ground state.", "The ground state's two gaps alone don't show whether spin–orbit coupling has inverted the bands.", "Without spin–orbit coupling, the gap in r²SCAN of a compound of Pb, Bi or Po can be far wider than the real one, as it is in PbTe and Bi₂Te₃.", "With spin–orbit coupling a gap in r²SCAN is usually too narrow, unless the bands are inverted, so it needn't be nearer the real one than the gap without."], "values": {"host_band_gap_eV": 0.3, "stable_charges": [0], "transition_levels": []}, "structure": {"cell": {"a": 6.686}, "sites": [["Y", "4a", 0, 0, 0], ["Pd", "4c", 0.25, 0.25, 0.25], ["Bi", "4b", 0.5, 0.5, 0.5]], "relaxed_in": "r²SCAN", "starting_structure": "a calculated one from the Materials Project"}, "ground_state": {"method": "r²SCAN", "program": "our DFT code", "energy_above_hull_meV_per_atom": 0, "magnetic_order": "none"}, "notes_on_the_results": {"notes": ["VASP then ran HSE06 on one of the defect's structures and on the perfect cell, with the atoms held. Those are the states that were stable in r²SCAN or might become so, and the hybrid hasn't tested any other charge. The valence-band top is the perfect cell's highest level, moved by r²SCAN's step from its k-point to the true top, and the gap of 0.3 eV is HSE06's by our DFT code. These values leave out spin–orbit coupling, which narrows the ground state's gap by 0.12 eV.", "The defect is neutral at every Fermi level, with no level found in the gap. No positive state was found to be stable in the gap. No negative state was found to be stable in the gap.", "Counting from the valence-band top, the study from r²SCAN's energies, in the same gap, has no level in the gap.", "At a charge of 0, it has 4 Pd at 2.83 Å and 6 Y at 3.33 Å, where Bi had 4 Pd at 2.90 Å and 6 Y at 3.34 Å."]}, "run_times": {"this_property": ["Our DFT code, r²SCAN single point (3 atoms, 5×5×5 k-mesh): 5 s on 4 vCPUs (AMD EPYC).", "Our DFT code, HSE06 single point with band energies, 4 runs (3 atoms, 6×6×6 k-mesh): from 14 s (bands at 1 k-point) to 19 s (bands at 2 k-points) on 16 vCPUs (AMD EPYC), summing to 68 s.", "Our DFT code, r²SCAN single point with band energies (3 atoms, 6×6×6 k-mesh, bands at 4 k-points): 6 s on 4 vCPUs (AMD EPYC).", "Our DFT code, r²SCAN DFPT permittivity and Born charges with their ground state (3 atoms, 5×5×5 k-mesh): 35 s on 4 vCPUs (AMD EPYC).", "Our DFT code, r²SCAN DFPT Γ-point phonons with their ground state (3 atoms, 5×5×5 k-mesh): 47 s on 4 vCPUs (AMD EPYC).", "pydefect, finite-size charge corrections, 12 runs: 2 s each on 4 vCPUs (Intel Xeon), summing to 24 s.", "Its runs, timed or not, include those on the perfect crystal, and the semilocal search for the defect's structures."]}}